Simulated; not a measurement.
{"formula": "C6H8NO3P", "space_group": "P2_1", "property": "Bader charges", "method": {"name": "r²SCAN+rVV10, with Bader's analysis of the density", "program": "our DFT code", "known_error": "In our tests on over 100 crystals, our DFT code's and VASP's mean charges of an element differed by 0.01 e in the median, and by about 0.3 e at most, in perchlorates, where our DFT code's match a calculation with all the electrons."}, "notes": ["Sites are numbered by element in the order of the structure's list, and are given only where an element's atoms differ by 0.05 e or more.", "A Bader charge is not an oxidation state: in a salt it's usually smaller, and in an alloy it also counts how the atoms share the space.", "Our own script averages the atoms' charges, and gives any maximum of the density on a bond between two like atoms of a non-metal or metalloid to those atoms.", "The remaining notes are on the crystal's structure and ground state.", "In a crystal of molecules, the gap in r²SCAN+rVV10 was typically 35 to 45% narrower than by G₀W₀ in our tests."], "values": {"mean_charges_e": {"C": -0.08, "H": 0.33, "P": 3.69, "O": -1.51, "N": -1.26}, "charges_of_unlike_sites_e": {"C1": -0.02, "C2": 0.27, "C3": -0.02, "C4": -0.01, "C5": -0.69, "C6": -0.02, "H1": 0.53, "H2": 0.08, "H3": 0.54, "H4": 0.09, "H5": 0.52, "H6": 0.09, "H7": 0.08, "H8": 0.67, "O1": -1.53, "O2": -1.48, "O3": -1.53}, "mean_basin_volumes_Å3": {"C": 11.1, "H": 4.2, "P": 3.4, "O": 18.2, "N": 14.0}}, "structure": {"cell": {"a": 7.02, "b": 6.102, "c": 8.475, "beta": 100.33}, "sites": [["C", "2a", 0.1746, 0, 0.4322], ["C", "2a", 0.2104, 0.1317, 0.3072], ["C", "2a", 0.2127, 0.08, 0.5877], ["C", "2a", 0.2842, 0.3421, 0.3348], ["C", "2a", 0.2871, 0.2912, 0.6185], ["C", "2a", 0.323, 0.4209, 0.4913], ["H", "2a", 0.0404, 0.9575, 0.1258], ["H", "2a", 0.117, 0.8363, 0.4077], ["H", "2a", 0.1726, 0.1608, 0.0572], ["H", "2a", 0.1853, 0.9765, 0.6851], ["H", "2a", 0.2835, 0.9297, 0.131], ["H", "2a", 0.3146, 0.442, 0.2362], ["H", "2a", 0.3819, 0.5843, 0.5146], ["H", "2a", 0.4088, 0.7031, 0.9196], ["P", "2a", 0.3374, 0.3801, 0.8236], ["O", "2a", 0.1672, 0.3215, 0.9029], ["O", "2a", 0.3593, 0.6361, 0.8102], ["O", "2a", 0.4714, 0.7795, 0.0955], ["N", "2a", 0.1736, 0.0412, 0.1465]], "relaxed_in": "r²SCAN+rVV10", "starting_structure": "a measured one from the Crystallography Open Database"}, "ground_state": {"method": "r²SCAN+rVV10", "program": "our DFT code", "energy_above_hull_meV_per_atom": 132, "magnetic_order": "none"}, "notes_on_the_results": {"notes": ["The basins leave out 4% of the cell, where the density is under 0.001 electrons per bohr³."]}, "run_times": {"this_property": ["Our DFT code, r²SCAN+rVV10 single point with Bader charges (38 atoms, 120 k-points): 27 s on 16 vCPUs (AMD EPYC)."]}}